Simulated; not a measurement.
{"formula": "TbPO4", "space_group": "I4_1/amd", "property": "how the gap and the moments change with volume and pressure", "method": {"name": "a calculation under pressure, starting from the crystal as relaxed in revPBE", "program": "our DFT code", "run_in": "revPBE", "as_run": ["Our DFT code calculated the response to pressure, in revPBE."], "in_general": "The crystal is held at 2% less and more volume, or 1% if its gap is narrow, with its shape and atoms relaxed, in the ground state's own method and magnetic order. The gap is that method's own, and not a hybrid's. No slope counts where the two sides differ widely, as when another band edge or spin state takes over. Our DFT code or VASP gives each cell's forces, stress, moments and levels. Our DFT code relaxes the atoms, and our own scripts do so for VASP, whose stress they correct for its cutoff. They also choose the cells and take differences.", "caveats": ["Our PAW files hold the 4f electrons of Tb in the core, as those of a trivalent ion, so its 4f moments and levels are left out unless a method treats that shell by name."]}, "structure": {"origin_choice": 2, "cell": {"a": 7.073, "c": 6.104}, "sites": [["Tb", "4a", 0, 0.75, 0.125], ["P", "4b", 0, 0.25, 0.375], ["O", "16h", 0, 0.0774, 0.2152]], "relaxed_in": "revPBE", "starting_structure": "a measured one from the Crystallography Open Database"}, "values": {"gap's_slope_with_the_logarithm_of_the_volume_in_eV": -6.92, "gap's_slope_with_pressure_in_meV_per_GPa": 60.4, "least_direct_gap's_slope_with_the_logarithm_of_the_volume_in_eV": -6.92, "growth_of_the_moments_for_1%_more_volume_in_%": null, "bulk_modulus_under_hydrostatic_pressure_in_GPa": 115}, "notes_on_the_results": {"notes": ["Our DFT code calculated the response to pressure, in revPBE.", "Under pressure: with 2% less and more volume (steps of 0.02 in ln V), and the shape and atoms relaxed, the pressure changes by +2.46 and −2.13 GPa, which is a bulk modulus of 115 GPa. Each 1% of volume changes a by 0.45% and c by 0.11%.", "The revPBE gap changes by +140 meV when squeezed and by −137 meV when stretched, so dE/d ln V is −6.92 eV and dE/dP is 60.4 meV per GPa.", "The gap stays direct, so the least direct gap has the same slope."]}, "run_times": {"this_calculation": ["Our DFT code, revPBE relaxation in a fixed cell, 5 runs (12 atoms, 256 k-points): from 9 s (1 step) to 31 s (5 steps) on 4 vCPUs (AMD EPYC), summing to 94 s.", "Our DFT code, revPBE single point with band energies, 3 runs (12 atoms, 4×4×4 k-mesh, bands at 38 k-points): 7 to 9 s each on 4 vCPUs (AMD EPYC), summing to 24 s.", "Together these used 7.9 vCPU-minutes."]}}